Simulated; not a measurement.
{"formula": "Cu5FeO8", "space_group": "F-43m", "property": "magnetic ground state among collinear orders", "method": {"name": "r²SCAN+U (U = 2.5 eV on Fe)", "program": "dft", "known_error": "On oxides and halides with a U in our tests, it told rightly whether a magnet has a net moment or is an antiferromagnet in 158 of 184, missed measured ordered moments by 0.3 μB on average, and gave an order to 10 of 11 that really have none. Its competing phases and elements may have used any of our builds. Put on one zero, their energies agreed within 0.13 meV per atom in nine of ten, but about one magnetic run in fifty ended in another state."}, "notes": ["The moments are spins alone, and a site's is that within a sphere whose radius is about 0.4 of its atom's shortest bond.", "A label such as Cu1 counts that element's sites, in the structure's order."], "caution": "Some of these results are doubtful; see the notes after them.", "values": {"magnetic_order": "ferrimagnetic", "kind_of_order_is_decided_in_this_method": true, "net_moment_μB_per_formula_unit": 3.0, "magnetisation_T": 0.25, "site_moments_μB": {"Cu1": 0.64, "Cu2": 0.92, "Fe": -3.71, "O1": 0.15, "O2": 0.54}, "list_of_orders": [{"order": "the ground state's order (spins opposed in none of the Cu2–Cu2 pairs at 2.90 Å, none at 2.95 Å and all of the Cu2–Fe pairs at 3.44 Å)", "energy_meV_per_magnetic_atom": -85}, {"order": "spins opposed in none of the Cu2–Cu2 pairs at 2.90 Å, 2/3 at 2.95 Å and 2/3 of the Cu2–Fe pairs at 3.44 Å (0.9 μB on only 4/5 of the Cu)", "energy_meV_per_magnetic_atom": -51}, {"order": "spins opposed in half of the Cu2–Cu2 pairs at 2.90 Å, none at 2.95 Å and 3/4 of the Cu2–Fe pairs at 3.44 Å (0.9 μB on only 4/5 of the Cu)", "energy_meV_per_magnetic_atom": -40}, {"order": "parallel spins", "energy_meV_per_magnetic_atom": 0}]}, "structure": {"cell": {"a": 8.253}, "sites": [["Cu", "4a", 0, 0, 0], ["Cu", "16e", 0.626, 0.626, 0.626], ["Fe", "4c", 0.25, 0.25, 0.25], ["O", "16e", 0.3821, 0.3821, 0.3821], ["O", "16e", 0.8648, 0.8648, 0.8648]], "relaxed_in": "r²SCAN+U (U = 2.5 eV on Fe)", "starting_structure": "a calculated one from the Alexandria database"}, "ground_state": {"method": "r²SCAN+U", "program": "dft", "energy_above_hull_meV_per_atom": 11}, "notes_on_the_results": {"notes": ["By their coarse meshes of k-points, the list's energies can be several meV off.", "Spins are parallel out to 2.94 Å, and opposed in all of the Cu2–Fe pairs at 3.42 Å and in all of the Cu1–Fe pairs at 3.57 Å.", "This is the lowest state found from seven collinear starts. The list's distances and energies, per Cu or Fe atom, are from rougher runs with fewer k-points, on the structure relaxed from parallel spins. With the two compared states relaxed and with the full k-points, this state lies 89 meV per Cu or Fe atom below parallel spins. The list leaves out further states, from −24 up.", "The Fe ions lie on a symmetry axis and, by a rough count from the net moment, may have their d level partly filled, and no run started from a Jahn–Teller distortion that alternates from ion to ion. So r²SCAN+U could have missed a gap that needs such a distortion, or an order of the orbitals or charges.", "The electrons with a U may settle in several states, and this is the lowest that a search found in this cell.", "The crystal has moments on Cu, which has no U, and in our tests on such compounds so narrow a gap in r²SCAN+U was typically a seventh of HSE06's."]}}